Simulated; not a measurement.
{"formula": "CaTiSiO5", "space_group": "C2/c", "property": "elastic stiffness", "method": {"name": "r²SCAN, from the stresses under strains of about 1% with the atoms relaxed, at 0 K", "program": "dft", "known_error": "In our tests of r²SCAN on semiconductors and insulators without moments, the bulk modulus was typically 6% from the measured one (167 crystals), and the shear modulus 4%, mostly too high (57)."}, "notes": ["The constants are the independent ones, in Voigt's notation, with x along a and y in the plane of a and b.", "The first three moduli are a polycrystal's, as Hill's means of Reuss's and Voigt's bounds, and they give the sound speeds and the Debye temperature. The hydrostatic bulk modulus is a single crystal's, in the limit of zero pressure. The minimum conductivity is Cahill's estimate of what vibrations alone would carry in the same solid fully disordered, at high temperature, and isn't the crystal's.", "An elastically stable crystal can still have unstable vibrations.", "The remaining notes are on the crystal's structure and ground state.", "A measured crystal that otherwise matches it is reported with a distortion to a lower symmetry, which the calculated one lacks.", "In a wide-gap oxide of Ti, V, Nb, Ta, Mo or W, the gap in r²SCAN is typically 0 to 15% below the measured edge of absorption, by our tests."], "values": {"bulk_modulus_GPa": 136, "shear_modulus_GPa": 75.5, "young_modulus_GPa": 191, "poisson_ratio": 0.27, "elastically_stable": true, "elastic_constants_GPa": {"C11": 208, "C12": 80.6, "C13": 65.5, "C22": 331, "C23": 91.3, "C33": 257, "C44": 53.9, "C55": 106, "C66": 72.0, "C15": 47.2, "C25": 8.3, "C35": -17.6, "C46": 25.4}, "density_g_per_cm3": 3.54, "hydrostatic_bulk_modulus_GPa": 131, "bulk_modulus_bounds_GPa": [131, 141], "shear_modulus_bounds_GPa": [67.4, 83.6], "universal_anisotropy_index": 1.3, "bulk_over_shear_modulus": 1.81, "young_moduli_along_x_y_z_GPa": [158, 281, 212], "linear_compressibilities_along_x_y_z_per_TPa": [3.83, 1.49, 2.29], "longitudinal_sound_speed_km_per_s": 8.19, "transverse_sound_speed_km_per_s": 4.62, "mean_sound_speed_km_per_s": 5.14, "debye_temperature_K": 678, "minimum_lattice_thermal_conductivity_W_per_m_K": 1.9}, "measured": ["The measured bulk modulus is 123.3 GPa, by high-pressure x-ray diffraction, on a powder, for the crystal whose published structure has space group P2_1/c (Angel et al., American Mineralogist, 1999).", "A bulk modulus that is fitted to volumes under pressure depends on how fast the fit lets it rise with pressure, and can be off by several per cent. At room temperature it also tends to lie below its value at 0 K.", "Measured: bulk modulus 131.4 GPa (titanite A2/a, isothermal, high-pressure A2/a phase, fit to data above 3.6 GPa, K' fixed at 4, high-pressure X-ray diffraction).", "Measured: bulk modulus 131.4 GPa (titanite structure, A2/a, isothermal, high-pressure phase, fit to data above 3.6 GPa, K' fixed at 4, high-pressure X-ray diffraction).", "Measured: density 3.523 g/cm³ (sphene, 298 K, X-ray diffraction).", "Measured: density 3.5 g/cm³ (titanite)."], "structure": {"cell": {"a": 6.574, "b": 8.698, "c": 7.038, "beta": 113.81}, "sites": [["Ca", "4e", 0, 0.3296, 0.25], ["Ti", "4a", 0, 0, 0], ["Si", "4e", 0, 0.681, 0.25], ["O", "4e", 0, 0.0702, 0.25], ["O", "8f", 0.1013, 0.2125, 0.6169], ["O", "8f", 0.1853, 0.4352, 0.9102]], "relaxed_in": "r²SCAN", "starting_structure": "a measured one from the Crystallography Open Database"}, "ground_state": {"method": "r²SCAN", "program": "dft", "energy_above_hull_meV_per_atom": 0, "magnetic_order": "none"}, "notes_on_the_results": {"notes": ["The remaining notes are on the crystal's structure and ground state.", "The crystal's relaxation began in space group P2_1/c with 32 atoms in the primitive cell, and ended within 0.03 Å of the higher symmetry of space group C2/c."]}, "run_times": {"this_property": ["r²SCAN relaxation in a fixed cell for the elastic constants, 9 runs (16 atoms, 96 k-points): from 6 s (1 step) to 17 s (5 steps) on 16 vCPUs (AMD EPYC), summing to 2.0 min."]}}